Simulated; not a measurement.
{"formula": "C3H10Mn2N2Se2", "space_group": "Cmc2_1", "property": "infrared spectrum", "method": {"name": "r²SCAN+rVV10, from the harmonic vibrations at Γ and the Born charges, with those charges from Berry phases, and with the electronic permittivity in HSE06", "program": "dft", "known_error": "In our tests of r²SCAN on 200 measured infrared and Raman lines of 41 crystals, half of the frequencies were within 1.6% and nine in ten within 7%, soft ones worst, but no intensity was compared with a measurement; none of those tests was on a magnet."}, "notes": ["In our tests HSE06's electronic permittivity was 5% below the measured one in MnO, and 7 to 25% below PBEsol+U's in four oxides.", "By symmetry, the optical modes are 27A2, seen in Raman spectra alone; and 29A1 + 26B1 + 29B2, seen in both Raman and infrared spectra.", "Only a few kinds of bond are examined in naming a mode's motion, so it may also stretch others.", "The lines are at their harmonic, transverse frequencies. Stability away from Γ wasn't calculated. Intensities are areas, averaged over directions and for a mole of the formula as it's written. A relative one has the largest as 100, and is null where symmetry forbids the line. Brackets give the direction of the field that is absorbed. Only the main shares of the kinetic energy are given.", "Harmonic stretches of bonds to H lie several per cent above the real ones.", "The remaining notes are on the crystal's structure and ground state.", "Without a U, the gap in r²SCAN+rVV10 of a compound with moments on an open d shell can be several times too narrow.", "r²SCAN+rVV10 can choose the wrong magnetic order, or give one to a crystal that really has none."], "caution": "Some of these results are doubtful; see the notes after them.", "structure": {"cell": {"a": 20.244, "b": 6.594, "c": 6.54}, "sites": [["N", "8b", 0.1247, 0.1946, 0], ["H", "4a", 0, 0.0116, 0.0043], ["H", "4a", 0, 0.2136, 0.182], ["H", "8b", 0.0608, 0.4311, 0.93], ["H", "8b", 0.0611, 0.231, 0.7531], ["H", "8b", 0.1293, 0.0405, -0.0137], ["H", "8b", 0.1278, 0.2256, 0.1532], ["Mn", "8b", 0.2101, 0.3426, 0.8643], ["C", "4a", 0, 0.1775, 0.0181], ["C", "8b", 0.0614, 0.2655, 0.9168], ["Se", "8b", 0.184, 0.3026, 0.4881]], "relaxed_in": "r²SCAN+rVV10", "starting_structure": "a measured one from the Crystallography Open Database"}, "values": {"infrared_active_lines": 84, "strongest_line_cm-1": 3371, "its_intensity_km_per_mol": 738, "total_intensity_km_per_mol": 4452, "highest_polar_longitudinal_frequency_cm-1": 3378, "lines": [{"frequency_cm-1": 29, "symmetry": "B2 (∥ b)", "relative_intensity": 0, "raman_active": true, "kinetic_energy": "H 57%, C 38%", "motion": "turns C₃H₁₀N₂ groups"}, {"frequency_cm-1": 48, "symmetry": "A1 (∥ c)", "relative_intensity": 0, "raman_active": true, "kinetic_energy": "Se 43%, Mn 32%"}, {"frequency_cm-1": 51, "symmetry": "B1 (∥ a)", "relative_intensity": 0, "raman_active": true, "kinetic_energy": "Se 46%, Mn 40%"}, {"frequency_cm-1": 55, "symmetry": "A2", "relative_intensity": null, "raman_active": true, "kinetic_energy": "Se 51%, Mn 38%"}, {"frequency_cm-1": 63, "symmetry": "A2", "relative_intensity": null, "raman_active": true, "kinetic_energy": "Mn 45%, Se 26%"}, {"frequency_cm-1": 67, "symmetry": "A2", "relative_intensity": null, "raman_active": true, "kinetic_energy": "Se 54%, Mn 34%"}, {"frequency_cm-1": 76, "symmetry": "B2 (∥ b)", "relative_intensity": 0, "raman_active": true, "kinetic_energy": "Se 53%, Mn 26%"}, {"frequency_cm-1": 76, "symmetry": "B1 (∥ a)", "relative_intensity": 0, "raman_active": true, "kinetic_energy": "Mn 52%, Se 32%"}, {"frequency_cm-1": 87, "symmetry": "A1 (∥ c)", "relative_intensity": 0, "raman_active": true, "kinetic_energy": "C 59%, H 21%"}, {"frequency_cm-1": 89, "symmetry": "B2 (∥ b)", "relative_intensity": 0, "raman_active": true, "kinetic_energy": "Se 32%, Mn 27%, C 24%"}, {"frequency_cm-1": 101, "symmetry": "B2 (∥ b)", "relative_intensity": 0, "raman_active": true, "kinetic_energy": "C 57%, H 19%"}, {"frequency_cm-1": 103, "symmetry": "A1 (∥ c)", "relative_intensity": 0, "raman_active": true, "kinetic_energy": "Se 30%, Mn 29%, C 27%"}, {"frequency_cm-1": 123, "symmetry": "A2", "relative_intensity": null, "raman_active": true, "kinetic_energy": "C 50%, H 37%", "motion": "bends C₃H₁₀N₂ groups"}, {"frequency_cm-1": 124, "symmetry": "B1 (∥ a)", "relative_intensity": 0, "raman_active": true, "kinetic_energy": "C 51%, H 33%", "motion": "bends C₃H₁₀N₂ groups"}, {"frequency_cm-1": 132, "symmetry": "A1 (∥ c)", "relative_intensity": 0, "raman_active": true, "kinetic_energy": "H 54%, C 32%", "motion": "turns C₃H₁₀N₂ groups"}, {"frequency_cm-1": 139, "symmetry": "A1 (∥ c)", "relative_intensity": 1, "raman_active": true, "kinetic_energy": "Se 79%, C 15%"}, {"frequency_cm-1": 148, "symmetry": "B2 (∥ b)", "relative_intensity": 0, "raman_active": true, "kinetic_energy": "C 37%, Mn 35%, Se 16%"}, {"frequency_cm-1": 150, "symmetry": "A2", "relative_intensity": null, "raman_active": true, "kinetic_energy": "Se 44%, C 25%, N 15%"}, {"frequency_cm-1": 151, "symmetry": "B1 (∥ a)", "relative_intensity": 1, "raman_active": true, "kinetic_energy": "Se 40%, C 26%, N 21%"}, {"frequency_cm-1": 163, "symmetry": "A1 (∥ c)", "relative_intensity": 2, "raman_active": true, "kinetic_energy": "Mn 63%, C 17%"}, {"frequency_cm-1": 171, "symmetry": "A2", "relative_intensity": null, "raman_active": true, "kinetic_energy": "N 58%, H 29%", "motion": "turns C₃H₁₀N₂ groups"}, {"frequency_cm-1": 175, "symmetry": "B1 (∥ a)", "relative_intensity": 0, "raman_active": true, "kinetic_energy": "N 44%, H 25%, Se 16%"}, {"frequency_cm-1": 176, "symmetry": "A2", "relative_intensity": null, "raman_active": true, "kinetic_energy": "Se 41%, N 22%, Mn 16%"}, {"frequency_cm-1": 178, "symmetry": "B2 (∥ b)", "relative_intensity": 5, "raman_active": true, "kinetic_energy": "Se 67%, Mn 25%"}, {"frequency_cm-1": 184, "symmetry": "B1 (∥ a)", "relative_intensity": 0, "raman_active": true, "kinetic_energy": "Se 40%, N 24%, Mn 17%"}, {"frequency_cm-1": 199, "symmetry": "B2 (∥ b)", "relative_intensity": 0, "raman_active": true, "kinetic_energy": "N 46%, H 28%", "motion": "bends C₃H₁₀N₂ groups"}, {"frequency_cm-1": 200, "symmetry": "A1 (∥ c)", "relative_intensity": 6, "raman_active": true, "kinetic_energy": "Mn 33%, N 27%, H 19%"}, {"frequency_cm-1": 212, "symmetry": "A1 (∥ c)", "relative_intensity": 16, "raman_active": true, "kinetic_energy": "Se 34%, Mn 27%, N 24%"}, {"frequency_cm-1": 214, "symmetry": "B1 (∥ a)", "relative_intensity": 0, "raman_active": true, "kinetic_energy": "Se 48%, Mn 44%"}, {"frequency_cm-1": 218, "symmetry": "B2 (∥ b)", "relative_intensity": 11, "raman_active": true, "kinetic_energy": "Mn 58%, Se 38%"}, {"frequency_cm-1": 218, "symmetry": "A2", "relative_intensity": null, "raman_active": true, "kinetic_energy": "Mn 62%, Se 36%"}, {"frequency_cm-1": 236, "symmetry": "A2", "relative_intensity": null, "raman_active": true, "kinetic_energy": "Mn 58%, Se 32%"}, {"frequency_cm-1": 236, "symmetry": "B2 (∥ b)", "relative_intensity": 8, "raman_active": true, "kinetic_energy": "Mn 70%, Se 28%"}, {"frequency_cm-1": 237, "symmetry": "A1 (∥ c)", "relative_intensity": 8, "raman_active": true, "kinetic_energy": "Mn 61%, Se 35%"}, {"frequency_cm-1": 249, "symmetry": "B1 (∥ a)", "relative_intensity": 3, "raman_active": true, "kinetic_energy": "Mn 57%, Se 24%"}, {"frequency_cm-1": 283, "symmetry": "A2", "relative_intensity": null, "raman_active": true, "kinetic_energy": "C 33%, Mn 31%, N 23%"}, {"frequency_cm-1": 286, "symmetry": "B1 (∥ a)", "relative_intensity": 7, "raman_active": true, "kinetic_energy": "Mn 38%, C 30%, N 20%"}, {"frequency_cm-1": 349, "symmetry": "B2 (∥ b)", "relative_intensity": 1, "raman_active": true, "kinetic_energy": "N 48%, C 30%, H 18%", "motion": "bends C₃H₁₀N₂ groups"}, {"frequency_cm-1": 352, "symmetry": "A1 (∥ c)", "relative_intensity": 1, "raman_active": true, "kinetic_energy": "N 48%, C 29%, H 18%", "motion": "bends C₃H₁₀N₂ groups"}, {"frequency_cm-1": 480, "symmetry": "A1 (∥ c)", "relative_intensity": 3, "raman_active": true, "kinetic_energy": "N 64%, H 18%", "motion": "bends C₃H₁₀N₂ groups"}, {"frequency_cm-1": 481, "symmetry": "B2 (∥ b)", "relative_intensity": 2, "raman_active": true, "kinetic_energy": "N 64%, H 18%", "motion": "bends C₃H₁₀N₂ groups"}, {"frequency_cm-1": 521, "symmetry": "A2", "relative_intensity": null, "raman_active": true, "kinetic_energy": "N 41%, C 29%, H 28%", "motion": "bends C₃H₁₀N₂ groups"}, {"frequency_cm-1": 524, "symmetry": "B1 (∥ a)", "relative_intensity": 0, "raman_active": true, "kinetic_energy": "N 40%, C 29%, H 28%", "motion": "bends C₃H₁₀N₂ groups"}, {"frequency_cm-1": 615, "symmetry": "B2 (∥ b)", "relative_intensity": 15, "raman_active": true, "kinetic_energy": "H 87%", "motion": "bends C₃H₁₀N₂ groups"}, {"frequency_cm-1": 615, "symmetry": "A2", "relative_intensity": null, "raman_active": true, "kinetic_energy": "H 88%", "motion": "bends C₃H₁₀N₂ groups"}, {"frequency_cm-1": 618, "symmetry": "A1 (∥ c)", "relative_intensity": 14, "raman_active": true, "kinetic_energy": "H 88%", "motion": "bends C₃H₁₀N₂ groups"}, {"frequency_cm-1": 618, "symmetry": "B1 (∥ a)", "relative_intensity": 0, "raman_active": true, "kinetic_energy": "H 89%", "motion": "bends C₃H₁₀N₂ groups"}, {"frequency_cm-1": 755, "symmetry": "B2 (∥ b)", "relative_intensity": 0, "raman_active": true, "kinetic_energy": "H 93%", "motion": "bends C₃H₁₀N₂ groups"}, {"frequency_cm-1": 756, "symmetry": "A1 (∥ c)", "relative_intensity": 0, "raman_active": true, "kinetic_energy": "H 93%", "motion": "bends C₃H₁₀N₂ groups"}, {"frequency_cm-1": 828, "symmetry": "B1 (∥ a)", "relative_intensity": 0, "raman_active": true, "kinetic_energy": "H 84%", "motion": "bends C₃H₁₀N₂ groups"}, {"frequency_cm-1": 831, "symmetry": "A2", "relative_intensity": null, "raman_active": true, "kinetic_energy": "H 83%, C 15%", "motion": "bends C₃H₁₀N₂ groups"}, {"frequency_cm-1": 978, "symmetry": "B1 (∥ a)", "relative_intensity": 18, "raman_active": true, "kinetic_energy": "C 54%, N 31%"}, {"frequency_cm-1": 979, "symmetry": "A2", "relative_intensity": null, "raman_active": true, "kinetic_energy": "C 54%, N 31%"}, {"frequency_cm-1": 1011, "symmetry": "B2 (∥ b)", "relative_intensity": 0, "raman_active": true, "kinetic_energy": "C 42%, H 40%, N 18%"}, {"frequency_cm-1": 1020, "symmetry": "A1 (∥ c)", "relative_intensity": 4, "raman_active": true, "kinetic_energy": "H 71%, C 25%", "motion": "bends C₃H₁₀N₂ groups"}, {"frequency_cm-1": 1023, "symmetry": "A1 (∥ c)", "relative_intensity": 0, "raman_active": true, "kinetic_energy": "H 49%, C 39%"}, {"frequency_cm-1": 1027, "symmetry": "B2 (∥ b)", "relative_intensity": 4, "raman_active": true, "kinetic_energy": "H 82%, C 18%", "motion": "bends C₃H₁₀N₂ groups"}, {"frequency_cm-1": 1058, "symmetry": "A2", "relative_intensity": null, "raman_active": true, "kinetic_energy": "C 53%, H 29%, N 19%"}, {"frequency_cm-1": 1059, "symmetry": "B1 (∥ a)", "relative_intensity": 41, "raman_active": true, "kinetic_energy": "C 53%, H 29%, N 18%"}, {"frequency_cm-1": 1081, "symmetry": "B2 (∥ b)", "relative_intensity": 0, "raman_active": true, "kinetic_energy": "C 60%, N 23%, H 16%", "motion": "stretches C–N"}, {"frequency_cm-1": 1083, "symmetry": "A1 (∥ c)", "relative_intensity": 0, "raman_active": true, "kinetic_energy": "C 59%, N 25%, H 16%", "motion": "stretches C–N"}, {"frequency_cm-1": 1088, "symmetry": "A2", "relative_intensity": null, "raman_active": true, "kinetic_energy": "H 94%", "motion": "bends C₃H₁₀N₂ groups"}, {"frequency_cm-1": 1090, "symmetry": "B1 (∥ a)", "relative_intensity": 0, "raman_active": true, "kinetic_energy": "H 99%", "motion": "bends C₃H₁₀N₂ groups"}, {"frequency_cm-1": 1097, "symmetry": "A2", "relative_intensity": null, "raman_active": true, "kinetic_energy": "H 86%", "motion": "bends C₃H₁₀N₂ groups"}, {"frequency_cm-1": 1097, "symmetry": "B1 (∥ a)", "relative_intensity": 28, "raman_active": true, "kinetic_energy": "H 80%", "motion": "bends C₃H₁₀N₂ groups"}, {"frequency_cm-1": 1159, "symmetry": "B2 (∥ b)", "relative_intensity": 0, "raman_active": true, "kinetic_energy": "H 51%, C 37%", "motion": "bends C₃H₁₀N₂ groups"}, {"frequency_cm-1": 1161, "symmetry": "A1 (∥ c)", "relative_intensity": 0, "raman_active": true, "kinetic_energy": "H 53%, C 34%", "motion": "bends C₃H₁₀N₂ groups"}, {"frequency_cm-1": 1266, "symmetry": "A1 (∥ c)", "relative_intensity": 0, "raman_active": true, "kinetic_energy": "H 67%, C 31%", "motion": "bends C₃H₁₀N₂ groups"}, {"frequency_cm-1": 1266, "symmetry": "B2 (∥ b)", "relative_intensity": 3, "raman_active": true, "kinetic_energy": "H 66%, C 32%", "motion": "bends C₃H₁₀N₂ groups"}, {"frequency_cm-1": 1280, "symmetry": "B1 (∥ a)", "relative_intensity": 0, "raman_active": true, "kinetic_energy": "H 74%, C 23%", "motion": "bends C₃H₁₀N₂ groups"}, {"frequency_cm-1": 1281, "symmetry": "A2", "relative_intensity": null, "raman_active": true, "kinetic_energy": "H 74%, C 23%", "motion": "bends C₃H₁₀N₂ groups"}, {"frequency_cm-1": 1307, "symmetry": "B1 (∥ a)", "relative_intensity": 0, "raman_active": true, "kinetic_energy": "H 88%", "motion": "bends C₃H₁₀N₂ groups"}, {"frequency_cm-1": 1309, "symmetry": "A2", "relative_intensity": null, "raman_active": true, "kinetic_energy": "H 88%", "motion": "bends C₃H₁₀N₂ groups"}, {"frequency_cm-1": 1376, "symmetry": "B1 (∥ a)", "relative_intensity": 0, "raman_active": true, "kinetic_energy": "H 85%", "motion": "bends C₃H₁₀N₂ groups"}, {"frequency_cm-1": 1376, "symmetry": "A2", "relative_intensity": null, "raman_active": true, "kinetic_energy": "H 86%", "motion": "bends C₃H₁₀N₂ groups"}, {"frequency_cm-1": 1385, "symmetry": "A2", "relative_intensity": null, "raman_active": true, "kinetic_energy": "H 69%, C 31%", "motion": "bends C₃H₁₀N₂ groups"}, {"frequency_cm-1": 1387, "symmetry": "A1 (∥ c)", "relative_intensity": 2, "raman_active": true, "kinetic_energy": "H 77%, C 21%", "motion": "bends C₃H₁₀N₂ groups"}, {"frequency_cm-1": 1387, "symmetry": "B1 (∥ a)", "relative_intensity": 2, "raman_active": true, "kinetic_energy": "H 69%, C 31%", "motion": "bends C₃H₁₀N₂ groups"}, {"frequency_cm-1": 1389, "symmetry": "B2 (∥ b)", "relative_intensity": 0, "raman_active": true, "kinetic_energy": "H 77%, C 21%", "motion": "bends C₃H₁₀N₂ groups"}, {"frequency_cm-1": 1391, "symmetry": "B2 (∥ b)", "relative_intensity": 9, "raman_active": true, "kinetic_energy": "H 88%", "motion": "bends C₃H₁₀N₂ groups"}, {"frequency_cm-1": 1392, "symmetry": "A1 (∥ c)", "relative_intensity": 5, "raman_active": true, "kinetic_energy": "H 88%", "motion": "bends C₃H₁₀N₂ groups"}, {"frequency_cm-1": 1454, "symmetry": "A1 (∥ c)", "relative_intensity": 0, "raman_active": true, "kinetic_energy": "H 93%", "motion": "bends C₃H₁₀N₂ groups"}, {"frequency_cm-1": 1476, "symmetry": "B1 (∥ a)", "relative_intensity": 0, "raman_active": true, "kinetic_energy": "H 93%", "motion": "bends C₃H₁₀N₂ groups"}, {"frequency_cm-1": 1480, "symmetry": "B2 (∥ b)", "relative_intensity": 0, "raman_active": true, "kinetic_energy": "H 93%", "motion": "bends C₃H₁₀N₂ groups"}, {"frequency_cm-1": 1486, "symmetry": "A2", "relative_intensity": null, "raman_active": true, "kinetic_energy": "H 93%", "motion": "bends C₃H₁₀N₂ groups"}, {"frequency_cm-1": 1495, "symmetry": "A1 (∥ c)", "relative_intensity": 0, "raman_active": true, "kinetic_energy": "H 92%", "motion": "bends C₃H₁₀N₂ groups"}, {"frequency_cm-1": 1499, "symmetry": "B2 (∥ b)", "relative_intensity": 0, "raman_active": true, "kinetic_energy": "H 92%", "motion": "bends C₃H₁₀N₂ groups"}, {"frequency_cm-1": 1621, "symmetry": "B1 (∥ a)", "relative_intensity": 0, "raman_active": true, "kinetic_energy": "H 93%", "motion": "bends C₃H₁₀N₂ groups"}, {"frequency_cm-1": 1622, "symmetry": "A1 (∥ c)", "relative_intensity": 7, "raman_active": true, "kinetic_energy": "H 93%", "motion": "bends C₃H₁₀N₂ groups"}, {"frequency_cm-1": 1641, "symmetry": "A2", "relative_intensity": null, "raman_active": true, "kinetic_energy": "H 93%", "motion": "bends C₃H₁₀N₂ groups"}, {"frequency_cm-1": 1641, "symmetry": "B2 (∥ b)", "relative_intensity": 10, "raman_active": true, "kinetic_energy": "H 93%", "motion": "bends C₃H₁₀N₂ groups"}, {"frequency_cm-1": 2975, "symmetry": "B2 (∥ b)", "relative_intensity": 1, "raman_active": true, "kinetic_energy": "H 95%", "motion": "stretches C–H symmetrically"}, {"frequency_cm-1": 2977, "symmetry": "A1 (∥ c)", "relative_intensity": 2, "raman_active": true, "kinetic_energy": "H 95%", "motion": "stretches C–H symmetrically"}, {"frequency_cm-1": 2999, "symmetry": "A2", "relative_intensity": null, "raman_active": true, "kinetic_energy": "H 95%", "motion": "stretches C–H symmetrically"}, {"frequency_cm-1": 2999, "symmetry": "B1 (∥ a)", "relative_intensity": 5, "raman_active": true, "kinetic_energy": "H 95%", "motion": "stretches C–H symmetrically"}, {"frequency_cm-1": 3005, "symmetry": "A1 (∥ c)", "relative_intensity": 9, "raman_active": true, "kinetic_energy": "H 93%", "motion": "stretches C–H"}, {"frequency_cm-1": 3006, "symmetry": "B2 (∥ b)", "relative_intensity": 5, "raman_active": true, "kinetic_energy": "H 94%", "motion": "stretches C–H"}, {"frequency_cm-1": 3011, "symmetry": "A1 (∥ c)", "relative_intensity": 2, "raman_active": true, "kinetic_energy": "H 92%", "motion": "stretches C–H"}, {"frequency_cm-1": 3016, "symmetry": "B2 (∥ b)", "relative_intensity": 4, "raman_active": true, "kinetic_energy": "H 91%", "motion": "stretches C–H antisymmetrically"}, {"frequency_cm-1": 3043, "symmetry": "B1 (∥ a)", "relative_intensity": 0, "raman_active": true, "kinetic_energy": "H 90%", "motion": "stretches C–H antisymmetrically"}, {"frequency_cm-1": 3043, "symmetry": "A2", "relative_intensity": null, "raman_active": true, "kinetic_energy": "H 90%", "motion": "stretches C–H antisymmetrically"}, {"frequency_cm-1": 3056, "symmetry": "B2 (∥ b)", "relative_intensity": 8, "raman_active": true, "kinetic_energy": "H 90%", "motion": "stretches C–H antisymmetrically"}, {"frequency_cm-1": 3057, "symmetry": "A1 (∥ c)", "relative_intensity": 7, "raman_active": true, "kinetic_energy": "H 90%", "motion": "stretches C–H antisymmetrically"}, {"frequency_cm-1": 3302, "symmetry": "A2", "relative_intensity": null, "raman_active": true, "kinetic_energy": "H 96%", "motion": "stretches N–H symmetrically"}, {"frequency_cm-1": 3304, "symmetry": "B2 (∥ b)", "relative_intensity": 47, "raman_active": true, "kinetic_energy": "H 96%", "motion": "stretches N–H symmetrically"}, {"frequency_cm-1": 3306, "symmetry": "B1 (∥ a)", "relative_intensity": 42, "raman_active": true, "kinetic_energy": "H 96%", "motion": "stretches N–H symmetrically"}, {"frequency_cm-1": 3309, "symmetry": "A1 (∥ c)", "relative_intensity": 58, "raman_active": true, "kinetic_energy": "H 96%", "motion": "stretches N–H symmetrically"}, {"frequency_cm-1": 3364, "symmetry": "B1 (∥ a)", "relative_intensity": 0, "raman_active": true, "kinetic_energy": "H 91%", "motion": "stretches N–H antisymmetrically"}, {"frequency_cm-1": 3364, "symmetry": "A1 (∥ c)", "relative_intensity": 63, "raman_active": true, "kinetic_energy": "H 91%", "motion": "stretches N–H antisymmetrically"}, {"frequency_cm-1": 3371, "symmetry": "A2", "relative_intensity": null, "raman_active": true, "kinetic_energy": "H 91%", "motion": "stretches N–H antisymmetrically"}, {"frequency_cm-1": 3371, "symmetry": "B2 (∥ b)", "relative_intensity": 100, "raman_active": true, "kinetic_energy": "H 91%", "motion": "stretches N–H antisymmetrically"}]}, "ground_state": {"method": "r²SCAN+rVV10", "program": "dft", "energy_above_hull_meV_per_atom": 57, "magnetic_order": "antiferromagnetic"}, "notes_on_the_results": {"notes": ["The Born charges, as means over directions and each element's atoms, are −1.04 for N, 0.13 for H, 1.65 for Mn, 0.27 for C and −1.68 for Se. A line's dipole needn't follow from the mean Born charges, since their principal values run from −1.39 to −0.81 for N, from −0.25 to 0.84 for H, from 1.07 to 2.09 for Mn, from −0.40 to 0.94 for C and from −2.10 to −1.08 for Se.", "The lowest vibration at Γ, at 29 cm⁻¹, is too near zero to tell whether the crystal would distort.", "The remaining notes are on the crystal's structure and ground state.", "A non-collinear magnetic order, of which none was calculated, is likely to be lower."]}, "run_times": {"this_property": ["r²SCAN+rVV10 finite-difference Γ-point phonons with their ground state (38 atoms, 36 k-points, spin-polarised): 16 min on 16 vCPUs (AMD EPYC).", "r²SCAN+rVV10 single point with Berry-phase polarisation, 61 runs (38 atoms, 5×5×5 k-mesh, spin-polarised): 36 s to 2.5 min each on 16 vCPUs, summing to 82 min.", "HSE06 single point (38 atoms, 15 k-points, spin-polarised): 38 s on 16 vCPUs (AMD EPYC).", "HSE06 DFPT permittivity and Born charges with their ground state (38 atoms, 15 k-points, further k-points of its own for the field's response, spin-polarised): 4.1 min on 32 vCPUs (AMD EPYC).", "Together these used 28 vCPU-hours."]}}